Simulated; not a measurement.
{"formula": "Zr2MnGe2", "space_group": "C2/m", "property": "altermagnetism and spin splitting", "method": {"name": "r²SCAN", "program": "dft", "known_error": "Its classing of a given order agreed with a second analysis for all 137 antiferromagnets in our tests, so it is as sure as the calculated order and structure."}, "notes": ["These values belong to the calculated collinear order, which may well not be the real one, and another order would have others.", "In the calculated order, spins are opposed in all of the Mn–Mn pairs at 3.11 Å and in none at 3.89 Å. The real crystal's pattern can be another.", "The remaining notes are on the crystal's structure and ground state.", "r²SCAN can give a metal moments that are too large, or that the real one lacks, and can choose the wrong order."], "structure": {"cell": {"a": 10.596, "b": 3.887, "c": 9.803, "beta": 118.11}, "sites": [["Zr", "4i", 0.0129, 0, 0.1789], ["Zr", "4i", 0.1924, 0, 0.6075], ["Mn", "4i", 0.2881, 0, 0.1377], ["Ge", "4i", 0.3642, 0, 0.933], ["Ge", "4i", 0.4746, 0, 0.6154]], "relaxed_in": "r²SCAN", "starting_structure": "a calculated one from the Alexandria database"}, "values": {"is_altermagnet": false, "largest_spin_moment_within_a_sphere_μB": 3.18}, "ground_state": {"method": "r²SCAN", "program": "dft", "energy_above_hull_meV_per_atom": 67, "magnetic_order": "antiferromagnetic"}, "notes_on_the_results": {"notes": ["It isn't an altermagnet, since a translation takes one spin's atoms to the other's, which makes the two spins' bands the same at every k-point. None of the orders that were searched is one."]}}